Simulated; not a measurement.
{"formula": "Zr4RhIr", "space_group": "I422", "property": "electric field gradients and quadrupole couplings", "method": {"name": "r²SCAN", "program": "dft", "known_error": "These runs use's own PAW data, which differ from the ground state's."}, "notes": ["The gradients are for atoms at rest. Vzz is the tensor's principal value of largest size. A coupling is the size of eQVzz/h, for the isotope's tabulated quadrupole moment Q (Stone, IAEA, INDC(NDS)-0833, 2021).", "Spin–orbit coupling is left out, which can move the gradients at and beside Ir. In our tests it moved some heavy elements' by next to nothing, and Bi's in Bi₂Se₃ by over half."], "caution": "Some of these results are doubtful; see the notes after them.", "values": {"sites": {"Zr": {"Vzz_1e21_V_per_m2": 9.7, "asymmetry": 0.9, "isotope": "91Zr", "quadrupole_coupling_size_MHz": 41.3, "highest_NQR_line_MHz": 11.1}, "Rh": {"Vzz_1e21_V_per_m2": -8.64, "asymmetry": 0.0}, "Ir": {"Vzz_1e21_V_per_m2": -16.4, "asymmetry": 0.0, "Vzz_axis": "along c (towards a neighbouring Rh)", "isotope": "191Ir", "quadrupole_coupling_size_MHz": 324, "highest_NQR_line_MHz": 162}}}, "structure": {"cell": {"a": 6.491, "c": 5.742}, "sites": [["Zr", "8j", 0.1714, 0.6714, 0.25], ["Rh", "2a", 0, 0, 0], ["Ir", "2b", 0, 0, 0.5]], "relaxed_in": "r²SCAN", "starting_structure": "a calculated one from the Alexandria database"}, "ground_state": {"method": "r²SCAN", "program": "dft", "energy_above_hull_meV_per_atom": 18, "magnetic_order": "none"}, "notes_on_the_results": {"notes": ["By Löwdin's projections in the DFT code, Ir's d orbitals hold 7.98 electrons, and dxy + dx²−y² − (dxz + dyz)/2 − dz² is +0.04, with z along the axis of Vzz. These counts move charge from anions to cations, so they compare only between sites with like neighbours, and to about 0.03 electron. A positive imbalance makes Vzz more positive, but uneven p orbitals, which aren't counted, often outweigh it.", "The gradient at Ir is less sure than the known error says.", "At Zr and Rh, a coarser mesh of k-points may change the gradient by up to a quarter, or by 0.04 × 10²¹ V/m² where it is small.", "Where the asymmetry is near 1, Vzz's sign and axis say little."]}, "run_times": {"this_property": ["r²SCAN single point with electric field gradients (6 atoms, 15×15×15 k-mesh): 45 s on 4 vCPUs (Intel Xeon).", "r²SCAN single point with electric field gradients on a coarser k-mesh as a check (6 atoms, 1,536 k-points): 27 s on 4 vCPUs (Intel Xeon).", "r²SCAN single point (6 atoms, 9×9×9 k-mesh): 18 s on 4 vCPUs (AMD EPYC).", "Together these used 6.0 vCPU-minutes."]}}